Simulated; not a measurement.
{"formula": "MgP2O6", "space_group": "C2/c", "property": "point defect", "of": {"defect": "Li on Mg's site", "site": ["Mg", "4c", 0.25, 0.25, 0]}, "method": {"name": "DD-RSH-CAM supercell at one k-point, with the atoms held where r²SCAN left them after a search in PBEsol, and corrected for its size", "program": "VASP 6.6.1, with our DFT code for the band gap and the permittivities, and pydefect 0.10.1 for the correction", "known_error": "Four deep acceptors' levels were 0.4 to 1.2 eV deeper than measured."}, "notes": ["Only the nearest neighbours are listed, so longer bonds may be left out.", "In our tests on nine oxides of Zn, Cd or main-group metals, DD-RSH-CAM's gap was always wider than the measured one, by 0.7 eV on average. So this gap may be too wide, and levels may lie nearer one edge or both than is given.", "The remaining notes are on the crystal's structure and ground state.", "The gap in r²SCAN is typically 20 to 30% too narrow, by our tests."], "caution": "Some of these results are doubtful; see the notes after them.", "structure": {"cell": {"a": 11.749, "b": 8.261, "c": 9.982, "beta": 119.04}, "sites": [["Mg", "4c", 0.25, 0.25, 0], ["Mg", "4e", 0, 0.5526, 0.25], ["P", "8f", 0.0088, 0.2383, 0.4768], ["P", "8f", 0.1972, 0.0096, 0.6967], ["O", "8f", 0.0289, 0.3809, 0.4033], ["O", "8f", 0.0493, 0.2588, 0.9185], ["O", "8f", 0.0759, 0.1072, 0.1517], ["O", "8f", 0.1444, 0.146, 0.5665], ["O", "8f", 0.2016, 0.4191, 0.8246], ["O", "8f", 0.2333, 0.0795, 0.8474]], "relaxed_in": "r²SCAN", "starting_structure": "a calculated one from the Materials Project"}, "values": {"host_band_gap_eV": 10.69, "stable_charges": [0, -1], "further_charges_may_be_stable": true, "transition_levels": [{"charges": "0/-1", "above_valence_band_eV": 3.15, "below_conduction_band_eV": 7.54}]}, "ground_state": {"method": "r²SCAN", "program": "our DFT code", "energy_above_hull_meV_per_atom": 0, "magnetic_order": "none"}, "notes_on_the_results": {"notes": ["Charges from +1 to −1 were calculated, in a supercell of 108 atoms whose images lie 10.0 Å apart. There, at one mean-value k-point, away from Γ, VASP relaxed ten defect structures with PBEsol, and then, with r²SCAN, the best at each charge that the defect held. A relaxation stops, often at its first step in the second functional, once it is predicted to gain under 4 meV more in the first or 8 meV in the second, and that gain is counted. One that runs out of steps may have up to 50 meV left. The size correction (after Kumagai and Oba) uses a static permittivity of 4.6 to 6.0 by axis. Of two sites it is on the one that is lowest at a charge of −1, by 0.12 eV in PBEsol. Its other charges were started only there, and on another site its levels may differ.", "VASP then ran DD-RSH-CAM on three of the defect's structures and on the perfect cell, with the atoms held. Those are the states that were stable in r²SCAN or might become so, and the hybrid hasn't tested any other charge. The valence-band top is the perfect cell's highest level, moved by r²SCAN's step from its k-point to the true top, and the gap of 10.7 eV is DD-RSH-CAM's by our DFT code. DD-RSH-CAM's share of exact exchange falls from 100% at short range to 40% at long range, which is the inverse of the crystal's electronic permittivity, and is half way between at 0.3 Å.", "As the Fermi level rises through the gap, the defect's charge goes from 0 to −1. (0/−1) lies 3.15 eV above the valence-band top and 7.54 eV below the conduction-band bottom. No positive state was found to be stable in the gap (but no starting structure put a second hole into the first one's distortion).", "Counting from the valence-band top, the study from r²SCAN's energies, in HSE06's gap of 7.7 eV, has (0/−1) at 2.05 eV. That puts (0/−1) 5.69 eV below HSE06's conduction-band bottom. That study's energy at a charge of 0 isn't plain r²SCAN's, whose self-interaction tends to spread a carrier. The trapped hole's energy is taken from its orbital, as calculated in the same structure without that carrier.", "At a charge of −1, it has 6 O at 2.00 to 2.16 Å, where Mg had 6 O at 2.01 to 2.09 Å. At a charge of 0, with one unpaired electron and 86% of the atoms' spin on one O, it has 5 O at 1.85 to 2.16 Å, where Mg had 6 O at 2.01 to 2.09 Å (of which 1 O is now 2.29 Å away).", "At a charge of 0, DD-RSH-CAM leaves a force of 1.6 eV/Å, net of any in the perfect cell, on an atom, so that state might gain up to some tenths of an eV by relaxing. With self-interaction taken out, the study in r²SCAN traps a hole 2.05 eV from the valence-band top, at a charge of 0. Methods can differ by half an eV or more on such a carrier, even on one structure.", "Another form of this crystal is 2 meV per atom lower, so this one may be unstable to a distortion that this supercell can't hold."]}, "run_times": {"this_property": ["Our DFT code, r²SCAN DFPT permittivity and Born charges with their ground state (36 atoms, 30 k-points, further k-points of its own for the field's response): 28 s on 16 vCPUs (AMD EPYC).", "Our DFT code, RPA@r²SCAN dielectric matrix at one q-point with its ground state (36 atoms, 2 k-points, 1,767 empty bands, 150 eV screening cutoff): 60 s on 16 vCPUs (AMD EPYC).", "Our DFT code, DD-RSH-CAM single point (36 atoms, 16 k-points): 96 s on 16 vCPUs (AMD EPYC).", "Our DFT code, DD-RSH-CAM's screened stand-in single point with band energies (36 atoms, 16 k-points, bands at 1 k-point): 1.8 min on 16 vCPUs (AMD EPYC).", "Our DFT code, r²SCAN single point (36 atoms, 30 k-points): 37 s on 4 vCPUs (AMD EPYC).", "Our DFT code, HSE06 single point with band energies (36 atoms, 16 k-points, bands at 1 k-point): 1.8 min on 16 vCPUs (AMD EPYC).", "Our DFT code, r²SCAN single point with band energies (36 atoms, 48 k-points, bands at 4 k-points): 10 s on 16 vCPUs (AMD EPYC).", "Our DFT code, r²SCAN DFPT Γ-point phonons, permittivity and Born charges with their ground state (36 atoms, 30 k-points, further k-points of its own for the field's response): 94 s on 16 vCPUs (AMD EPYC).", "pydefect, finite-size charge corrections, 19 runs: 2 to 5 s each on 4 vCPUs, summing to 53 s.", "Its runs, timed or not, include those on the perfect crystal, and the semilocal search for the defect's structures."]}}